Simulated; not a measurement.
{"formula": "YBi(PO4)2", "space_group": "I-4m2", "property": "point defect", "of": {"defect": "Y on Bi's site"}, "method": {"name": "HSE06 supercell at one k-point, with the atoms held where r²SCAN left them after a search in PBEsol, and corrected for its size", "program": "VASP 6.6.1, with our DFT code for the band gap and the permittivities, and pydefect 0.10.1 for the correction"}, "notes": ["Charges from +2 to −2 were calculated, in a supercell of 72 atoms whose images lie 9.9 Å apart. There, at one mean-value k-point, away from Γ, VASP relaxed 16 defect structures with PBEsol, and then, with r²SCAN, the best at each charge that the defect held. A relaxation stops, often at its first step in the second functional, once it is predicted to gain under 4 meV more in the first or 8 meV in the second, and that gain is counted. One that runs out of steps may have up to 50 meV left. The size correction (after Kumagai and Oba) uses a static permittivity of 13.4 to 16.6 by axis.", "An electron that might trap itself beside it wasn't sought.", "The remaining notes are on the crystal's structure and ground state.", "With spin–orbit coupling a gap in r²SCAN is usually too narrow, so it needn't be nearer the real one than the gap without."], "caution": "Some of these results are doubtful; see the notes after them.", "structure": {"cell": {"a": 7.015, "c": 6.11}, "sites": [["Y", "2a", 0, 0, 0], ["Bi", "2c", 0, 0.5, 0.25], ["P", "2b", 0, 0, 0.5], ["P", "2d", 0, 0.5, 0.75], ["O", "8i", 0.1696, 0, 0.6606], ["O", "8i", 0.3247, 0, 0.0966]], "relaxed_in": "r²SCAN", "starting_structure": "a calculated one, made by putting other elements into a structure from the Materials Project or the Crystallography Open Database and relaxing it with the learned potential PET-OMat"}, "values": {"stable_charges": null, "transition_levels": null}, "ground_state": {"method": "r²SCAN", "program": "our DFT code", "energy_above_hull_meV_per_atom": 22, "magnetic_order": "none"}, "notes_on_the_results": {"notes": ["VASP then ran HSE06 on three of the defect's structures and on the perfect cell, with the atoms held. Those are the states that were stable in r²SCAN or might become so, and the hybrid hasn't tested any other charge. The valence-band top is the perfect cell's highest level, moved by r²SCAN's step from its k-point to the true top, and the gap of 6.2 eV is HSE06's by our DFT code. These values leave out spin–orbit coupling, which narrows the ground state's gap by 1.26 eV.", "Its levels in HSE06 aren't settled, since the study in r²SCAN, with self-interaction taken out, traps a hole on it, and the hybrid binds it less than that study does, and by under 0.6 eV if at all, on a structure from that study.", "Counting from the valence-band top, the study from r²SCAN's energies, in the same gap, has (+1/0) at 0.32 eV; (0/−2) unsettled at 5.61 eV. That study's energy at a charge of +1 isn't plain r²SCAN's, whose self-interaction tends to spread a carrier. The trapped hole's energy is taken from its orbital, as calculated in the same structure without that carrier. Not all of that study's levels are settled.", "These further numbers aren't settled. By HSE06's own states, at +1, 0 and −2, (+1/0) lies 0.54 eV inside the valence band, and (0/−2) lies 0.67 eV below the conduction-band bottom.", "The remaining notes are on the crystal's structure and ground state.", "Without spin–orbit coupling, a wide gap in r²SCAN of an oxide of Bi is typically within about 10% of the measured edge of absorption."], "on_the_method": {"known_error": "This sort of defect wasn't checked systematically, but donors' levels deeper than 0.1 eV were 0.3 eV from measured ones on average, and anion vacancies' 0.5 eV."}}, "run_times": {"this_property": ["Our DFT code, r²SCAN single point (12 atoms, 4×4×4 k-mesh): 8 s on 4 vCPUs (AMD EPYC).", "Our DFT code, HSE06 single point with band energies (12 atoms, 32 k-points, bands at 2 k-points): 12 s on 16 vCPUs (AMD EPYC).", "Our DFT code, r²SCAN single point with band energies (12 atoms, 5×5×5 k-mesh, bands at 4 k-points): 9 s on 4 vCPUs (Intel Xeon).", "Our DFT code, r²SCAN DFPT Γ-point phonons, permittivity and Born charges with their ground state (12 atoms, 4×4×4 k-mesh, further k-points of its own for the field's response): 21 s on 16 vCPUs (AMD EPYC).", "pydefect, finite-size charge corrections, 21 runs: 2 to 3 s each on 4 vCPUs (AMD EPYC), summing to 47 s.", "Its runs, timed or not, include those on the perfect crystal, and the semilocal search for the defect's structures."]}}